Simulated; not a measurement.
{"series": "A molecule parts over two of the surface's atoms (the etchant: HF; the surface: fluorinated monoclinic HfO₂(-111), with 18.3 F per nm²; the site: 2; the cation's halogens: F₄; the atoms to which its halves are drawn: Hf and O)", "what_changes": "the proton's relay", "about": "These values are gathered from the members' own records, and the series may have further members that aren't given here. A pair of members is compared in the methods that have both. The methods disagree on it if two put it in opposite orders, each by more than any stated margin, and it's otherwise too close to tell if one is within that margin. Signs are counted likewise. A percentage is null where the mean size is within the margin. Agreement between methods doesn't show that they're right.", "quantities": [{"quantity": "the barrier from the lowest earlier minimum on the surface to the saddle, in eV", "methods_and_checks": ["Plane-wave PAW DFT on slabs in the DFT code, with no zero-point terms. A learned potential proposed the structures, r²SCAN+rVV10 converged them, and any other method is a single point on those. This sort of step hasn't been checked against measurements. Where 17 saddles from the same search were set against experiments, mostly for small molecules on silicon and metals, r²SCAN+rVV10's energy from the gas was off by 0.38 eV on average (70% of their mean size), and too low in 16. RPBE has no dispersion term, so can put a state that dispersion binds, as it does a large adsorbed molecule, far too high. The methods' agreement is therefore also counted without it."], "members": [{"member": "HF", "note": "It counts from an adsorbed form off the path, in which one gas lies 5.4 Å from the nearest of the surface's reacting atoms, and 0.27 eV of it in r²SCAN+rVV10 is only the rise from there to the path's start.", "r²SCAN+rVV10": 1.53, "HSE06-D3(BJ)": 1.65, "rev-vdW-DF2": 1.47, "RPBE": 1.4, "ωB97M-V": 1.65}, {"member": "H₂O", "note": "The path rises with no saddle."}, {"member": "none", "note": "Its path leads to *HfF₄–F + H (on 1 O), in a form 0.60 eV above the lowest product found in r²SCAN+rVV10. The barrier to that one wasn't calculated.", "r²SCAN+rVV10": 1.26, "HSE06-D3(BJ)": 1.37, "rev-vdW-DF2": 1.3, "RPBE": 1.47, "ωB97M-V": 1.33}], "agreement": {"margin": 0.03, "all methods but RPBE": {"on_each_member's_sign": {"agree": 2, "disagree": 0}, "on_each_pair's_order": {"agree": 1, "disagree": 0}}, "all methods": {"on_each_member's_sign": {"agree": 2, "disagree": 0}, "on_each_pair's_order": {"agree": 0, "disagree": 1}}, "HSE06-D3(BJ) against r²SCAN+rVV10": {"on_each_member's_sign": {"agree": 2, "disagree": 0}, "on_each_pair's_order": {"agree": 1, "disagree": 0}, "mean_difference": 0.115, "mean_absolute_difference_as_percent_of_the_mean_size": 8.2, "mean_absolute_difference_in_changes_between_members_as_percent_of_their_mean_size": 3.7}, "rev-vdW-DF2 against r²SCAN+rVV10": {"on_each_member's_sign": {"agree": 2, "disagree": 0}, "on_each_pair's_order": {"agree": 1, "disagree": 0}, "mean_difference": -0.01, "mean_absolute_difference_as_percent_of_the_mean_size": 3.6, "mean_absolute_difference_in_changes_between_members_as_percent_of_their_mean_size": 37.0}, "ωB97M-V against r²SCAN+rVV10": {"on_each_member's_sign": {"agree": 2, "disagree": 0}, "on_each_pair's_order": {"agree": 1, "disagree": 0}, "mean_difference": 0.095, "mean_absolute_difference_as_percent_of_the_mean_size": 6.8, "mean_absolute_difference_in_changes_between_members_as_percent_of_their_mean_size": 18.5}, "RPBE against r²SCAN+rVV10": {"on_each_member's_sign": {"agree": 2, "disagree": 0}, "on_each_pair's_order": {"agree": 0, "disagree": 1}, "mean_difference": 0.04, "mean_absolute_difference_as_percent_of_the_mean_size": 12.2, "mean_absolute_difference_in_changes_between_members_as_percent_of_their_mean_size": 125.9}}}, {"quantity": "the largest rise on the whole way from the reactants to the products, any desorption included, in eV", "methods_and_checks": ["Plane-wave PAW DFT on slabs in the DFT code, with no zero-point terms. A learned potential proposed the structures, r²SCAN+rVV10 converged them, and any other method is a single point on those. This sort of step hasn't been checked against measurements. Where 17 saddles from the same search were set against experiments, mostly for small molecules on silicon and metals, r²SCAN+rVV10's energy from the gas was off by 0.38 eV on average (70% of their mean size), and too low in 16. RPBE has no dispersion term, so can put a state that dispersion binds, as it does a large adsorbed molecule, far too high. The methods' agreement is therefore also counted without it."], "members": [{"member": "HF", "note": "It counts from an adsorbed form off the path, in which one gas lies 5.4 Å from the nearest of the surface's reacting atoms, and 0.27 eV of it in r²SCAN+rVV10 is only the rise from there to the path's start. It includes the relay's own desorption. In r²SCAN+rVV10 its surface after the step lies 0.60 eV above the lowest product found, so a better way to the gas may need up to that much less.", "r²SCAN+rVV10": 2.08, "HSE06-D3(BJ)": 2.04, "rev-vdW-DF2": 1.93, "RPBE": 1.48, "ωB97M-V": 2.05}, {"member": "H₂O", "note": "No saddle was found. Its own record lists a doubt. Its path starts with one bond already parted, for which no saddle was located. In r²SCAN+rVV10 its surface after the step lies 0.61 eV above the lowest product found, so a better way to the gas may need up to that much less.", "r²SCAN+rVV10": 2.47, "HSE06-D3(BJ)": 2.47, "rev-vdW-DF2": 2.41, "RPBE": 2.11, "ωB97M-V": 2.46}, {"member": "none", "note": "Its path leads to *HfF₄–F + H (on 1 O), in a form 0.60 eV above the lowest product found in r²SCAN+rVV10. The barrier to that one wasn't calculated.", "r²SCAN+rVV10": 1.26, "HSE06-D3(BJ)": 1.37, "rev-vdW-DF2": 1.3, "RPBE": 1.47, "ωB97M-V": 1.33}], "agreement": {"margin": 0.03, "all methods but RPBE": {"on_each_member's_sign": {"agree": 3, "disagree": 0}, "on_each_pair's_order": {"agree": 3, "disagree": 0}}, "all methods": {"on_each_member's_sign": {"agree": 3, "disagree": 0}, "on_each_pair's_order": {"agree": 2, "disagree": 0, "too_close_to_tell": 1}}, "HSE06-D3(BJ) against r²SCAN+rVV10": {"on_each_member's_sign": {"agree": 3, "disagree": 0}, "on_each_pair's_order": {"agree": 3, "disagree": 0}, "mean_difference": 0.0233, "mean_absolute_difference_as_percent_of_the_mean_size": 2.6, "mean_absolute_difference_in_changes_between_members_as_percent_of_their_mean_size": 12.4}, "rev-vdW-DF2 against r²SCAN+rVV10": {"on_each_member's_sign": {"agree": 3, "disagree": 0}, "on_each_pair's_order": {"agree": 3, "disagree": 0}, "mean_difference": -0.0567, "mean_absolute_difference_as_percent_of_the_mean_size": 4.3, "mean_absolute_difference_in_changes_between_members_as_percent_of_their_mean_size": 15.7}, "ωB97M-V against r²SCAN+rVV10": {"on_each_member's_sign": {"agree": 3, "disagree": 0}, "on_each_pair's_order": {"agree": 3, "disagree": 0}, "mean_difference": 0.01, "mean_absolute_difference_as_percent_of_the_mean_size": 1.9, "mean_absolute_difference_in_changes_between_members_as_percent_of_their_mean_size": 8.3}, "RPBE against r²SCAN+rVV10": {"on_each_member's_sign": {"agree": 3, "disagree": 0}, "on_each_pair's_order": {"agree": 2, "disagree": 0, "too_close_to_tell": 1}, "mean_difference": -0.25, "mean_absolute_difference_as_percent_of_the_mean_size": 20.1, "mean_absolute_difference_in_changes_between_members_as_percent_of_their_mean_size": 66.9}}}, {"quantity": "the saddle's energy from the gas, in eV", "methods_and_checks": ["Plane-wave PAW DFT on slabs in the DFT code, with no zero-point terms. A learned potential proposed the structures, r²SCAN+rVV10 converged them, and any other method is a single point on those. This sort of step hasn't been checked against measurements. Where 17 saddles from the same search were set against experiments, mostly for small molecules on silicon and metals, r²SCAN+rVV10's energy from the gas was off by 0.38 eV on average (70% of their mean size), and too low in 16. RPBE has no dispersion term, so can put a state that dispersion binds, as it does a large adsorbed molecule, far too high. The methods' agreement is therefore also counted without it."], "members": [{"member": "HF", "r²SCAN+rVV10": -0.11, "HSE06-D3(BJ)": 0.27, "rev-vdW-DF2": 0.24, "RPBE": 1.35, "ωB97M-V": 0.17}, {"member": "H₂O", "note": "The path rises with no saddle."}, {"member": "none", "note": "Its path leads to *HfF₄–F + H (on 1 O), in a form 0.60 eV above the lowest product found in r²SCAN+rVV10. The barrier to that one wasn't calculated.", "r²SCAN+rVV10": 0.44, "HSE06-D3(BJ)": 0.65, "rev-vdW-DF2": 0.68, "RPBE": 1.4, "ωB97M-V": 0.6}], "agreement": {"margin": 0.03, "all methods but RPBE": {"on_each_member's_sign": {"agree": 1, "disagree": 1}, "on_each_pair's_order": {"agree": 1, "disagree": 0}}, "all methods": {"on_each_member's_sign": {"agree": 1, "disagree": 1}, "on_each_pair's_order": {"agree": 1, "disagree": 0}}, "HSE06-D3(BJ) against r²SCAN+rVV10": {"on_each_member's_sign": {"agree": 1, "disagree": 1}, "on_each_pair's_order": {"agree": 1, "disagree": 0}, "mean_difference": 0.295, "mean_absolute_difference_as_percent_of_the_mean_size": 107.3, "mean_absolute_difference_in_changes_between_members_as_percent_of_their_mean_size": 30.9}, "rev-vdW-DF2 against r²SCAN+rVV10": {"on_each_member's_sign": {"agree": 1, "disagree": 1}, "on_each_pair's_order": {"agree": 1, "disagree": 0}, "mean_difference": 0.295, "mean_absolute_difference_as_percent_of_the_mean_size": 107.3, "mean_absolute_difference_in_changes_between_members_as_percent_of_their_mean_size": 20.0}, "ωB97M-V against r²SCAN+rVV10": {"on_each_member's_sign": {"agree": 1, "disagree": 1}, "on_each_pair's_order": {"agree": 1, "disagree": 0}, "mean_difference": 0.22, "mean_absolute_difference_as_percent_of_the_mean_size": 80.0, "mean_absolute_difference_in_changes_between_members_as_percent_of_their_mean_size": 21.8}, "RPBE against r²SCAN+rVV10": {"on_each_member's_sign": {"agree": 1, "disagree": 1}, "on_each_pair's_order": {"agree": 1, "disagree": 0}, "mean_difference": 1.21, "mean_absolute_difference_as_percent_of_the_mean_size": 440.0, "mean_absolute_difference_in_changes_between_members_as_percent_of_their_mean_size": 90.9}}}, {"quantity": "the adsorption energy, in eV", "methods_and_checks": ["Plane-wave PAW DFT on slabs in the DFT code, with no zero-point terms. A learned potential proposed the structures, r²SCAN+rVV10 converged them, and any other method is a single point on those. This sort of step hasn't been checked against measurements. Where 17 saddles from the same search were set against experiments, mostly for small molecules on silicon and metals, r²SCAN+rVV10's energy from the gas was off by 0.38 eV on average (70% of their mean size), and too low in 16. RPBE has no dispersion term, so can put a state that dispersion binds, as it does a large adsorbed molecule, far too high. The methods' agreement is therefore also counted without it."], "members": [{"member": "HF", "r²SCAN+rVV10": -1.64, "HSE06-D3(BJ)": -1.39, "rev-vdW-DF2": -1.23, "RPBE": -0.05, "ωB97M-V": -1.48}, {"member": "none", "r²SCAN+rVV10": -0.82, "HSE06-D3(BJ)": -0.71, "rev-vdW-DF2": -0.62, "RPBE": -0.08, "ωB97M-V": -0.73}], "agreement": {"margin": 0.03, "all methods but RPBE": {"on_each_member's_sign": {"agree": 2, "disagree": 0}, "on_each_pair's_order": {"agree": 1, "disagree": 0}}, "all methods": {"on_each_member's_sign": {"agree": 2, "disagree": 0}, "on_each_pair's_order": {"agree": 0, "disagree": 0, "too_close_to_tell": 1}}, "HSE06-D3(BJ) against r²SCAN+rVV10": {"on_each_member's_sign": {"agree": 2, "disagree": 0}, "on_each_pair's_order": {"agree": 1, "disagree": 0}, "mean_difference": 0.18, "mean_absolute_difference_as_percent_of_the_mean_size": 14.6, "mean_absolute_difference_in_changes_between_members_as_percent_of_their_mean_size": 17.1}, "rev-vdW-DF2 against r²SCAN+rVV10": {"on_each_member's_sign": {"agree": 2, "disagree": 0}, "on_each_pair's_order": {"agree": 1, "disagree": 0}, "mean_difference": 0.305, "mean_absolute_difference_as_percent_of_the_mean_size": 24.8, "mean_absolute_difference_in_changes_between_members_as_percent_of_their_mean_size": 25.6}, "ωB97M-V against r²SCAN+rVV10": {"on_each_member's_sign": {"agree": 2, "disagree": 0}, "on_each_pair's_order": {"agree": 1, "disagree": 0}, "mean_difference": 0.125, "mean_absolute_difference_as_percent_of_the_mean_size": 10.2, "mean_absolute_difference_in_changes_between_members_as_percent_of_their_mean_size": 8.5}, "RPBE against r²SCAN+rVV10": {"on_each_member's_sign": {"agree": 2, "disagree": 0}, "on_each_pair's_order": {"agree": 0, "disagree": 0, "too_close_to_tell": 1}, "mean_difference": 1.17, "mean_absolute_difference_as_percent_of_the_mean_size": 94.7, "mean_absolute_difference_in_changes_between_members_as_percent_of_their_mean_size": 103.7}}}, {"quantity": "the reaction energy, in eV", "methods_and_checks": ["Plane-wave PAW DFT on slabs in the DFT code, with no zero-point terms. A learned potential proposed the structures, r²SCAN+rVV10 converged them, and any other method is a single point on those. This sort of step hasn't been checked against measurements. Where 17 saddles from the same search were set against experiments, mostly for small molecules on silicon and metals, r²SCAN+rVV10's energy from the gas was off by 0.38 eV on average (70% of their mean size), and too low in 16. RPBE has no dispersion term, so can put a state that dispersion binds, as it does a large adsorbed molecule, far too high. The methods' agreement is therefore also counted without it. A relay comes back unchanged, so it can't change this energy. Any differences here only show which forms of the surface and the product each case's search found."], "members": [{"member": "HF", "note": "It's to the lowest product found, which is at another bond or site than the path. The path's own is +0.43 eV in r²SCAN+rVV10. The lowest product also has O92–Hf103 and Hf108–F126 parted, which its energy includes. In the lowest product H136 lies 1.9 Å under Hf114, where it may not get directly from the gas.", "r²SCAN+rVV10": -0.16, "HSE06-D3(BJ)": -0.08, "rev-vdW-DF2": -0.17, "RPBE": -0.26, "ωB97M-V": -0.06}, {"member": "H₂O", "note": "Its own record lists a doubt. It's to the lowest product found, which is at another bond or site than the path. The path's own is +0.45 eV in r²SCAN+rVV10. The lowest product also has O92–Hf103 and Hf108–F126 parted, which its energy includes. In the lowest product H136 lies 1.9 Å under Hf114, where it may not get directly from the gas.", "r²SCAN+rVV10": -0.16, "HSE06-D3(BJ)": -0.08, "rev-vdW-DF2": -0.17, "RPBE": -0.26, "ωB97M-V": -0.07}, {"member": "none", "note": "Its path ends as *HfF₄–F + H (on 1 O). It's to the lowest product found, which is at another bond or site than the path. The path's own is +0.43 eV in r²SCAN+rVV10. The lowest product also has O82–Hf103, O92–Hf103 and Hf108–F126 parted, which its energy includes. In the lowest product H134 lies 1.9 Å under Hf114, where it may not get directly from the gas.", "r²SCAN+rVV10": -0.16, "HSE06-D3(BJ)": -0.08, "rev-vdW-DF2": -0.17, "RPBE": -0.26, "ωB97M-V": -0.06}], "agreement": {"margin": 0.03, "all methods but RPBE": {"on_each_member's_sign": {"agree": 3, "disagree": 0}, "on_each_pair's_order": {"agree": 0, "disagree": 0, "too_close_to_tell": 3}}, "all methods": {"on_each_member's_sign": {"agree": 3, "disagree": 0}, "on_each_pair's_order": {"agree": 0, "disagree": 0, "too_close_to_tell": 3}}, "HSE06-D3(BJ) against r²SCAN+rVV10": {"on_each_member's_sign": {"agree": 3, "disagree": 0}, "on_each_pair's_order": {"agree": 0, "disagree": 0, "too_close_to_tell": 3}, "mean_difference": 0.08, "mean_absolute_difference_as_percent_of_the_mean_size": 50.0, "mean_absolute_difference_in_changes_between_members_as_percent_of_their_mean_size": null}, "rev-vdW-DF2 against r²SCAN+rVV10": {"on_each_member's_sign": {"agree": 3, "disagree": 0}, "on_each_pair's_order": {"agree": 0, "disagree": 0, "too_close_to_tell": 3}, "mean_difference": -0.01, "mean_absolute_difference_as_percent_of_the_mean_size": 6.3, "mean_absolute_difference_in_changes_between_members_as_percent_of_their_mean_size": null}, "ωB97M-V against r²SCAN+rVV10": {"on_each_member's_sign": {"agree": 3, "disagree": 0}, "on_each_pair's_order": {"agree": 0, "disagree": 0, "too_close_to_tell": 3}, "mean_difference": 0.0967, "mean_absolute_difference_as_percent_of_the_mean_size": 60.4, "mean_absolute_difference_in_changes_between_members_as_percent_of_their_mean_size": null}, "RPBE against r²SCAN+rVV10": {"on_each_member's_sign": {"agree": 3, "disagree": 0}, "on_each_pair's_order": {"agree": 0, "disagree": 0, "too_close_to_tell": 3}, "mean_difference": -0.1, "mean_absolute_difference_as_percent_of_the_mean_size": 62.5, "mean_absolute_difference_in_changes_between_members_as_percent_of_their_mean_size": null}}}]}